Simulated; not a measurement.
{"material": "amorphous Hf₇₀La₂₃Si₇ oxynitride with 43% N", "nominal_atomic_percent": {"Hf": 27.44, "La": 9.01, "N": 26.15, "O": 34.66, "Si": 2.74}, "how_its_cells_were_made": "The learned potential PET-MAD-S 1.6 cooled 6 melts of about 100 atoms (starting temperature 4300 to 4500 K) at 95 to 99 K/ps, with its pressure corrected to DFT's, to 45% of their starting temperature, and then to 300 K in a few ps. VASP, in r²SCAN+rVV10 without spin, then relaxed each glass's atoms and volume at 0 K. Springs kept the hot anions from pairing. So fast a quench leaves more disorder than a real glass has, and the composition may really crystallise or unmix.", "cells": 6, "density": {"method": "The volume that VASP's r²SCAN+rVV10 gave after the learned potential's quench.", "known_error": "It was 4% from the measured density (root mean square) in 45 oxide glasses and dense films.", "g_per_cm3": 8.54}, "thermal_conductivity": {"method": "Calculated by the harmonic theory of Allen and Feldman, in r²SCAN+rVV10 without spin, by our plane-wave PAW DFT code. That relaxed each cell's atoms again at its volume, to 0.003 eV/Å, and found its force constants by perturbation theory, at 500 eV and Γ. They were interpolated to 4×4×4 wavevectors, with the long-ranged forces of the Born charges. A mode's diffusivity sums its couplings to the others by the heat flux, and we gave that sum's delta function a Gaussian's standard deviation of 1 to 1.1 meV, which is four spacings of the lower half of the modes. The modes have Bose–Einstein statistics, and the structure is frozen at every temperature. Anharmonicity, the long free paths of sound waves, any electrons' heat and a film's interfaces are left out.", "known_error": "It usually reads low, and it failed its check on films. For about 55 bulk oxide glasses at room temperature, it gave a median 0.8 of the measured value, and 0.65 to 1.1 for eight in ten. About a quarter of those were measured as diffusivities, which we multiplied by our own heat capacities. For 19 oxide and nitride films the median was 0.8 too, but that range was 0.5 to 1.6, and it predicted the changes between one laboratory's films no better than assuming none. In–Zn and In–Ga–Zn oxides read 0.45 to 0.75, and no oxide of Hf or Zr could be checked. Other temperatures are nearly unchecked, and the cold values can be much lower still, as Si₃N₄'s was at 100 K.", "numerical_tests": "In tests on three to fourteen oxide cells each, other k-points, a higher cutoff or HSE06 moved the value at 300 K by under 2%. Twice the atoms moved Al₂O₃'s by 2%, and SiO₂'s by −1 ± 8%. VASP's force constants, with our own sum, agreed within 3% in two cells.", "at_300_k_w_per_m_k": 0.726, "its_standard_error_over_the_cells": 0.008, "by_cell_at_300_k_w_per_m_k": {"1": 0.721, "2": 0.708, "3": 0.724, "4": 0.725, "5": 0.764, "6": 0.711}, "thermal_diffusivity_at_300_k_mm2_per_s": 0.319, "by_temperature_w_per_m_k": {"100 K": 0.382, "150 K": 0.509, "200 K": 0.606, "250 K": 0.675, "300 K": 0.726, "400 K": 0.788, "500 K": 0.823, "600 K": 0.844}}, "minimum_thermal_conductivity": {"method": "Cahill and Pohl's formula, for comparison, with the speeds of sound from Voigt's averages of VASP's r²SCAN+rVV10 elastic constants. For those a learned potential proposed how the ions follow a strain.", "known_error": "For about 75 oxides and nitrides, the value at 300 K was a median 1.0 times the measured one, and 0.7 to 1.6 for eight in ten. Such cells' Young's moduli average about a fifth under the measured ones, so the speeds are probably a tenth low.", "longitudinal_and_transverse_speeds_km_per_s": [4.69, 2.45], "at_300_k_w_per_m_k": 0.84, "at_high_temperature_w_per_m_k": 0.92}, "thermodynamics": {"method": "Our harmonic sums over the same r²SCAN+rVV10 modes of our DFT code, at constant volume.", "known_error": "They weren't checked against measurements. They leave out anharmonicity, expansion, the glass transition and the configurational entropy.", "heat_capacity_j_per_g_k": {"100 K": 0.122, "150 K": 0.173, "200 K": 0.214, "250 K": 0.244, "300 K": 0.266, "400 K": 0.295, "500 K": 0.312, "600 K": 0.322}, "vibrational_entropy_at_300_k_j_per_k_and_mole_of_atoms": 21.6, "zero_point_energy_mev_per_atom": 66.1}, "vibrations": {"method": "Our sums over the same harmonic r²SCAN+rVV10 modes and Allen–Feldman diffusivities of our DFT code, with the cells pooled. A participation ratio is 1 where all atoms share a mode's energy equally.", "known_error": "They weren't checked against measurements. In four cells of various glasses, VASP's wavenumbers agreed within about 5 cm⁻¹ (root mean square). So small a cell describes the lowest band poorly, and overstates a localised mode's participation ratio.", "columns": ["per cent of the modes", "their mean diffusivity in mm²/s", "per cent of the conductivity at 300 K", "their mean participation ratio at Γ", "per cent of the infrared intensity at Γ, by the Born charges of every cell"], "by_wavenumber_per_cm": {"0 to 100": [12.4, 0.491, 24.8, 0.24, 1.3], "100 to 200": [21.3, 0.338, 28.4, 0.29, 5.3], "200 to 300": [13.6, 0.212, 10.5, 0.3, 16.4], "300 to 400": [12.4, 0.3, 12.1, 0.28, 25.3], "400 to 500": [12.6, 0.3, 10.7, 0.28, 20.5], "500 to 600": [11.4, 0.296, 8.0, 0.27, 14.3], "600 to 700": [7.1, 0.273, 3.8, 0.22, 6.6], "700 to 800": [5.1, 0.175, 1.4, 0.14, 4.8], "800 to 900": [2.8, 0.077, 0.3, 0.06, 3.0], "900 to 1000": [1.1, 0.037, 0.0, 0.03, 2.0], "1000 to 1100": [0.2, 0.03, 0.0, 0.02, 0.6]}}, "dielectric_response": {"method": "Perturbation theory in r²SCAN+rVV10 by our DFT code, on a shifted 2×2×2 mesh, with the ions' part from the harmonic modes at Γ. One soft mode can dominate that part in a cell, so these are medians over every cell.", "known_error": "These weren't themselves checked against measurements. In 356 oxide cells both constants were a median 2% above those of a method in VASP, whose static constant erred by about 25% against measured oxides. That one was 1.6 to 1.8 times too high for five of nine films with much La or Zr, and only 0.4 to 0.6 of the four highest measured constants, those of Nb₂O₅, SrTa₂O₆, LaLuO₃ and a bismuth borate.", "electronic_dielectric_constant": 5.38, "static_dielectric_constant": 23.5, "mean_born_charges_e": {"Hf": 4.65, "La": 4.27, "N": -3.19, "O": -2.65, "Si": 3.27}}, "run_times": ["r²SCAN+rVV10 relaxation, perturbation theory with a field and Allen–Feldman sums in our DFT code, 6 runs (97 to 102 atoms): 777 to 988 s each on 16 vCPUs (AMD EPYC)."]}